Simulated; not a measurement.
{"formula": "RbSr(CO3)F", "space_group": "P-6m2", "property": "infrared spectrum", "method": {"name": "r²SCAN, from the harmonic vibrations at Γ and the Born charges", "program": "dft", "known_error": "In our tests of r²SCAN on 200 measured infrared and Raman lines of 41 crystals, half of the frequencies were within 1.6% and nine in ten within 7%, soft ones worst, but no intensity was compared with a measurement."}, "notes": ["Only a few kinds of bond are examined in naming a mode's motion, so it may also stretch others.", "The lines are at their harmonic, transverse frequencies. Stability away from Γ wasn't calculated. Intensities are areas, averaged over directions and for a mole of the formula as it's written. A relative one has the largest as 100, and is null where symmetry forbids the line. Brackets give the direction of the field that is absorbed. Only the main shares of the kinetic energy are given.", "The remaining notes are on the crystal's structure and ground state.", "The gap in r²SCAN is typically 20 to 30% too narrow, by our tests."], "values": {"infrared_active_lines": 9, "strongest_line_cm-1": 1445, "its_intensity_km_per_mol": 2462, "total_intensity_km_per_mol": 3352, "highest_polar_longitudinal_frequency_cm-1": 1521, "lines": [{"frequency_cm-1": 90, "symmetry": "E′ (⊥ c)", "relative_intensity": 2, "raman_active": true, "kinetic_energy": "Rb 64%, Sr 16%"}, {"frequency_cm-1": 111, "symmetry": "A2″ (∥ c)", "relative_intensity": 0, "raman_active": false, "kinetic_energy": "Rb 61%, Sr 31%"}, {"frequency_cm-1": 118, "symmetry": "E′ (⊥ c)", "relative_intensity": 3, "raman_active": true, "kinetic_energy": "F 81%"}, {"frequency_cm-1": 129, "symmetry": "E″", "relative_intensity": null, "raman_active": true, "kinetic_energy": "O 100%", "motion": "turns CO₃ groups"}, {"frequency_cm-1": 136, "symmetry": "A2″ (∥ c)", "relative_intensity": 4, "raman_active": false, "kinetic_energy": "O 58%, Sr 19%, C 16%", "motion": "shifts CO₃ groups"}, {"frequency_cm-1": 191, "symmetry": "E′ (⊥ c)", "relative_intensity": 16, "raman_active": true, "kinetic_energy": "O 50%, Sr 38%", "motion": "shifts CO₃ groups"}, {"frequency_cm-1": 198, "symmetry": "A2′", "relative_intensity": null, "raman_active": false, "kinetic_energy": "O 100%", "motion": "turns CO₃ groups"}, {"frequency_cm-1": 331, "symmetry": "A2″ (∥ c)", "relative_intensity": 8, "raman_active": false, "kinetic_energy": "F 85%"}, {"frequency_cm-1": 704, "symmetry": "E′ (⊥ c)", "relative_intensity": 2, "raman_active": true, "kinetic_energy": "O 93%", "motion": "bends CO₃ groups"}, {"frequency_cm-1": 860, "symmetry": "A2″ (∥ c)", "relative_intensity": 1, "raman_active": false, "kinetic_energy": "C 79%, O 21%", "motion": "bends CO₃ groups"}, {"frequency_cm-1": 1073, "symmetry": "A1′", "relative_intensity": null, "raman_active": true, "kinetic_energy": "O 100%", "motion": "stretches C–O symmetrically"}, {"frequency_cm-1": 1445, "symmetry": "E′ (⊥ c)", "relative_intensity": 100, "raman_active": true, "kinetic_energy": "C 74%, O 26%", "motion": "stretches C–O antisymmetrically"}]}, "structure": {"cell": {"a": 5.291, "c": 4.794}, "sites": [["Rb", "1a", 0, 0, 0], ["Sr", "1d", "1/3", "2/3", 0.5], ["C", "1f", "2/3", "1/3", 0.5], ["O", "3k", 0.8073, 0.1927, 0.5], ["F", "1c", "1/3", "2/3", 0]], "relaxed_in": "r²SCAN", "starting_structure": "a measured one from the Crystallography Open Database"}, "ground_state": {"method": "r²SCAN", "program": "dft", "energy_above_hull_meV_per_atom": 0, "magnetic_order": "none"}, "notes_on_the_results": {"notes": ["By symmetry, the optical modes are A1′ + E″, seen in Raman spectra alone; 4A2″, seen in infrared spectra alone; 5E′, seen in both Raman and infrared spectra; and A2′, seen in neither.", "The Born charges, as means over directions and each element's atoms, are 1.24 for Rb, 2.41 for Sr, 2.01 for C, −1.48 for O and −1.22 for F. A line's dipole needn't follow from the mean Born charges, since their principal values run from 0.11 to 2.96 for C, from −2.30 to −0.70 for O and from −1.71 to −0.97 for F."]}, "run_times": {"this_property": ["r²SCAN DFPT Γ-point phonons, permittivity and Born charges with their ground state (7 atoms, 5×5×5 k-mesh, further k-points of its own for the field's response): 26 s on 4 vCPUs (AMD EPYC)."]}}